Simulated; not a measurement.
{"film": "amorphous Zn₂SiO₄", "guest": "Rb", "method": "Plane-wave PAW DFT in our DFT code, at Γ, in fixed periodic cells with one added atom of the guest. Many starts were proposed by a learned potential, and r²SCAN found every structure here, with a cutoff of 330 eV, coarse grids and a held total spin. Energies are single points at those structures, with a free spin and the program's search for lower electronic states, in r²SCAN, r²SCAN+rVV10 and PBEsol at 570 eV, and in HSE06 and DD-PBE0 at 510 eV. (The cutoffs are smooth, and the program's warnings quote their upper ends, 10% higher.) Another method may prefer another site, spin or path than r²SCAN's. DD-PBE0 is PBE0 with 1/ε∞ of exact exchange, here 0.32. A full shell with a wide gap was tested for a magnetic state only in r²SCAN. There is no spin–orbit coupling, and no thermal or zero-point term. A cell's highest filled and lowest empty Kohn–Sham levels are given where they lie at the guest, shifted for its images, which can put them outside the gap.", "cells": "The film is modelled by 5 periodic cells, with no surface, which were chosen from 8 for a low energy and a wide gap. They were quenched from the melt, with springs to keep hot anions from pairing: 5 by the learned potential NEP89, under 1 GPa, at a median of about 8 K/ps. The learned potential PET-MAD-S 1.6 then annealed each briefly and kept whichever of 320 or more local disturbances lowered it, and r²SCAN+rVV10 relaxed it to zero stress. This record uses 2 of them.", "check_against_measurements": "We found no measured energy of solution or charge level to check these against. Ten ions' bonds in silica, two silicate glasses and As₂Se₃ were a mean of 3.7% from those in X-ray absorption, and mostly too long, which missed our mark of 3%. The measured ions have compensating charges nearby, which these lack, and six are in a glass of another composition.", "known_errors": "Cells scatter by a median 0.14 eV, and in 10 trials another seed's first search moved the stablest energy by a mean of 0.15 eV (each about 6% of a typical one), and at worst by 0.65 eV. In cells four times as large, 9 energies at charge +1 moved by a mean of 0.02 eV (about 1%), 16 at +2 by 0.10 eV (2%), and 10 at higher charges by 0.25 eV (5%), and at worst by 0.53 eV. About a tenth of charged sites have a potential that is centred away from the guest, and can be further off. VASP's r²SCAN, at the same structures, differed from 21 energies of solution by a mean of 0.04 eV (1.5%). A search twice as hard found a site over 0.1 eV lower for 16 of 81 charges, and ended that much higher for 3. Real films have rarer and deeper sites, and other defects, than a few small cells do, and their density may differ.", "film_alone": {"atoms_in_a_cell": {"O": 64, "Si": 16, "Zn": 32}, "density_g_per_cm3": 4.56, "r²SCAN_permittivity_at_Γ_as_a_median_of_three_cells": {"static": 9.92, "optical": 3.15}, "gap_at_Γ_eV": {"r²SCAN": 2.85, "r²SCAN+rVV10": 2.79, "PBEsol": 2.27, "HSE06": 4.15, "DD-PBE0": 5.62}}, "definitions": "An energy of solution is that of moving one atom from its own crystal (bcc Rb, relaxed in each semilocal method on a dense mesh), or from the vacuum, to the lowest site found in a cell. Any electrons go to or from the middle of that method's gap. A real contact sets another Fermi level, and each eV higher adds the charge × 1 eV, so a negative energy needn't mean that the metal dissolves. A charge is the whole cell's, and needn't be the guest's oxidation state. Its images are corrected by Kumagai and Oba's scheme. Charges from 0 to +1 were tried. A learned potential relaxed over 100 starts in a cell, in its voids and its bonds, and at each charge r²SCAN relaxed the lowest few and some others. In cell 1 r²SCAN also started from low sites found there for K. The guest replaces no atom, so a slow reaction with the film could end lower. A charge has values only if r²SCAN leaves no loose electron, hole or spin in the film in at least half of the cells, though the film's own bonds may take up or give a pair of electrons. A level under 0 or over the gap lies in a band. Two of the film's atoms count as bonded up to 0.33 Å over their covalent radii's sum, unless both are Si, Ge, B or P and they share two or more N, O or C neighbours. A bond is listed as broken or made only if their distance also changes by over 0.5 Å, and a metal's contacts with metals, Si or Ge aren't listed.", "stablest_charge_at_mid-gap": {"r²SCAN": "+1", "r²SCAN+rVV10": "+1", "PBEsol": "+1", "HSE06": "+1", "DD-PBE0": "+1"}, "its_mean_energy_of_solution_eV": {"from_its_crystal": {"r²SCAN+rVV10": -2.54, "PBEsol": -2.27}, "from_the_free_atom": {"r²SCAN+rVV10": -3.37, "PBEsol": -3.1, "HSE06": -2.82, "DD-PBE0": -3.08}}, "references'_moments_μB": {"the_free_atom": 1.0}, "methods_agree_on": {"the_sign_from_its_crystal": true, "the_sign_from_the_free_atom": true}, "by_charge": {"+1": {"mean_from_its_crystal_eV": {"r²SCAN+rVV10": -2.54, "PBEsol": -2.27}, "mean_from_the_free_atom_eV": {"r²SCAN+rVV10": -3.37, "PBEsol": -3.1, "HSE06": -2.82, "DD-PBE0": -3.08}, "r²SCAN_lowest_sites": {"cell 1": {"from_its_crystal_eV": -2.45, "charge_correction_in_that_eV": 0.15, "film's_bonds_changed": {"broken": {"Zn–O": 8, "Si–O": 1}, "made": {"Zn–O": 5, "Si–O": 1}}, "neighbours_Å": "O 2.50, O 2.69, O 2.70, O 2.75, O 2.82, O 2.98, O 2.99, O 3.25", "guest's_Bader_charge_e": 0.86, "cell's_moment_μB": 0, "atoms_within_3.6_Å_of_the_guest_xyz": "O 1.40 1.33 -1.59; O -0.34 -1.52 2.20; O -2.64 0.12 0.58; O 2.38 -1.26 0.55; O -1.24 0.54 -2.47; O 0.56 -2.92 -0.17; O -1.17 1.44 2.35; Zn -2.74 0.11 -1.41; Si -2.39 1.58 1.25; Si 2.02 -2.31 -0.63; Zn 1.67 -1.52 2.33; O -2.00 2.57 0.00; O 1.97 -1.64 -2.09; Zn 2.45 0.15 -2.63"}, "cell 2": {"charge_correction_in_that_eV": 0.18, "film's_bonds_changed": {"broken": {"Zn–O": 14}, "made": {"Zn–O": 14}}, "neighbours_Å": "O 2.64, O 2.77, O 2.80, Zn 2.87, O 2.93, O 2.97, O 3.04, O 3.17, O 3.27, O 3.35", "guest's_Bader_charge_e": 0.86, "cell's_moment_μB": 0, "atoms_within_3.6_Å_of_the_guest_xyz": "O -0.55 -2.40 -0.95; O -2.69 0.61 0.24; O 0.38 1.08 2.55; Zn 1.97 1.56 1.39; O 2.25 1.76 -0.63; O 1.48 -1.00 -2.37; O -0.81 0.40 -2.90; O -0.73 3.09 0.01; Zn -2.60 0.45 -1.83; Zn 1.38 -2.67 -1.28; O 2.13 -2.43 0.51; O 2.99 -0.08 1.49; O -0.59 -2.80 1.75; Zn -0.94 -0.20 3.40; Si 0.56 -0.25 -3.50"}}}}, "charges_with_no_value": {"0": "In r²SCAN an electron lies in the film, away from the guest, in most or all of the cells."}, "run_times": ["the guest's starting places, by geometry alone, 2 runs: 6 to 7 s each on 4 vCPUs (AMD EPYC 9755).", "relaxations with a learned potential, and not DFT, 8 runs (113 atoms): 5 to 19 s each on one shared H100.", "relaxations at each charge, in r²SCAN at the searches' cutoff, in our DFT code, 2 runs (113 atoms): 33 to 38 s each on one H100.", "relaxations at each charge, in r²SCAN at the searches' cutoff, in our DFT code, 2 runs (113 atoms): 2 to 61 s each on 4 vCPUs (AMD EPYC 9755).", "relaxations of the film with the guest taken out, in r²SCAN at the searches' cutoff, in our DFT code, 3 runs (112 atoms): 119 to 285 s each on 4 vCPUs (AMD EPYC 9755).", "single points in r²SCAN, with the search for lower states, in our DFT code, 2 runs (112 atoms): 48 to 63 s each on 8 vCPUs (AMD EPYC 9755).", "single points in r²SCAN, then r²SCAN+rVV10, then PBEsol, with the search for lower states, in our DFT code, 4 runs (112 to 113 atoms): 65 to 120 s each on 8 vCPUs (AMD EPYC, AMD EPYC 9755).", "single points in HSE06, then DD-PBE0, with the search for lower states, in our DFT code, 2 runs (112 atoms): 13 to 15 s each on one H200.", "single points in HSE06, then DD-PBE0, with the search for lower states, in our DFT code, 2 runs (113 atoms): 15 to 16 s each on one H100.", "the free atom in r²SCAN, in our DFT code (1 atoms): 24 s on 8 vCPUs (AMD EPYC).", "the free atom in r²SCAN+rVV10, in our DFT code (1 atoms): 31 s on 8 vCPUs (AMD EPYC).", "the free atom in PBEsol, in our DFT code (1 atoms): 10 s on 8 vCPUs (AMD EPYC).", "the free atom in HSE06, in our DFT code (1 atoms): 27 s on 8 vCPUs (AMD EPYC).", "the free atom in DD-PBE0, in our DFT code (1 atoms): 52 s on 8 vCPUs (AMD EPYC 9755).", "the guest's own crystal, relaxed in r²SCAN, in our DFT code (1 atoms): 12 s on 8 vCPUs (AMD EPYC).", "the guest's own crystal, relaxed in r²SCAN+rVV10, in our DFT code (1 atoms): 15 s on 8 vCPUs (AMD EPYC).", "the guest's own crystal, relaxed in PBEsol, in our DFT code (1 atoms): 9 s on 8 vCPUs (AMD EPYC)."]}